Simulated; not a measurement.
{"formula": "NiPdIn2", "space_group": "Fm-3m", "property": "plasma frequency and Fermi velocity", "method": {"name": "r²SCAN", "program": "The DFT code and BoltzTraP2 26.3.1", "known_error": "In our tests on 28 metals, its plasma frequencies missed the measured ones by 13% in the median and were mostly too high, most of all in the magnets Fe and FeSn, at 1.7 and 2.6 times the measured."}, "notes": ["BoltzTraP2 interpolated the bands from 120 irreducible k-points. The sums over the Fermi surface are at 300 K, without spin–orbit coupling. The plasma frequency is Drude's, unscreened. All electrons are taken to have one mean free path λ, which isn't calculated. Correlations that make electrons heavier are left out."], "structure": {"cell": {"a": 6.399}, "sites": [["Ni", "4a", 0, 0, 0], ["Pd", "4b", 0.5, 0.5, 0.5], ["In", "8c", 0.25, 0.25, 0.25]], "relaxed_in": "r²SCAN", "starting_structure": "a calculated one from the Alexandria database"}, "values": {"plasma_frequency_eV": 7.33, "rms_fermi_velocity_1e5_m_per_s": 9.53, "resistivity_times_mean_free_path_1e-16_ohm_m2": 8.76}, "ground_state": {"method": "r²SCAN", "program": "dft", "energy_above_hull_meV_per_atom": 93, "magnetic_order": "none"}, "notes_on_the_results": {"notes": ["On their own k-mesh, these sums have 0.37 states per eV and atom at the Fermi level."]}, "run_times": {"this_property": ["r²SCAN single point with band energies, 3 runs (4 atoms, 9×9×9 k-mesh): from 8 s (bands at 47 k-points) to 9 s (bands at 320 k-points) on 4 vCPUs (Intel Xeon), summing to 25 s.", "BoltzTraP2, band interpolation and Boltzmann transport, 2 runs (4 atoms, 3 bands): 7 s (120 irreducible k-points) and 10 s (47 irreducible k-points) on 4 vCPUs (AMD EPYC).", "Together these used 2.8 vCPU-minutes."]}}